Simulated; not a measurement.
{"property": "binding of a point defect to a dislocation", "host": "GaP", "host_structure": "zinc-blende", "dislocation": "30° Shockley partial", "burgers_vector": "1/6⟨112⟩, 2.23 Å long", "line": "⟨110⟩", "glide_plane": "{111}", "core": "P core", "form": "glide set, with its core atoms paired along the line", "defect": "In in place of P", "series": ["Substitutes for P, and its vacancy, at the 30° Shockley partial (P core) in GaP, by defect", "In in place of P at the dislocations of GaP, by dislocation"], "definition": "The defect's energy in the perfect crystal less that at its best place found at the core, each over the same cell without it, so that a positive value means attraction. The defect is defined by the atoms added and removed, and may take any shape. The main value has the Fermi level at the middle of each method's own gap, and on each side the charge that HSE06 makes stable there, among those found. The cores' own bands keep their filling. The guest has left its site and is bonded to P, as when it changes places with a neighbour, both at the core and in the perfect crystal. No start had the guest and that neighbour far apart, which may be lower still.", "cell": "A periodic cell of 576 atoms, 15.4 Å long along the line, has two straight dislocations of opposite sign, joined by a ribbon of intrinsic stacking fault. Each lies 19 Å from the nearest other, and the cell was strained to cancel its mean stress, except along the line. The two cores are chemically unlike, and can carry opposite charges, which shifts each one's electrostatic potential. One dislocation takes the defect.", "method": "Plane-wave PAW DFT in our DFT code, at 0 K, with no vibrations or spin–orbit coupling. Every run has a cutoff of 330 eV (the middle of its fade, and below the program's default for many elements) and Gaussian smearing of 0.01 eV. r²SCAN relaxed the structures, at its own lattice. The values in HSE06 and a dielectric-dependent r²SCAN hybrid (10.7% exact exchange, which is 1/ε∞ in r²SCAN) are single points on those. Each supercell's energy follows our DFT code's search for lower electronic states, magnetic ones included. The reference is a perfect supercell of 576 atoms with the same length along the line. Forces are under 0.02 eV/Å, at the k-point (¼, ¼, ¼). Charged cells have Kumagai and Oba's correction, with r²SCAN's static permittivity (a mean of 11.4), and the two cells are aligned by the potential at the atoms farthest from the cores. A charge counts only where our own test finds its carriers bound to the defect, and not spread through the cell or along a core. A carrier that only a hybrid's own relaxation would trap is missed.", "search": "At the core the learned potential PET-MAD made 62 relaxations, from unlike sites and from random leaps. At each charge of the main search another learned potential relaxed 42 starts. DFT relaxed 30 structures: the lowest of those and some sites picked for their strain or bonding, and at other charges its own lowest and some with a bond opened, and some in which the guest had changed places with a neighbour, on selected bonds only. The perfect crystal was searched likewise, with 19 in DFT, some from such a change of places.", "known_errors": "This kind of calculation missed its small check against measurements. In Si, r²SCAN binds neutral O 44% and neutral B 90% more strongly than measured, and neutral Au 53% more weakly, though measurements average over sites. A weaker check of sites, mostly against images of nitride alloys, passed with 9 of 10: in eight cases in GaN, AlN and diamond (four from one experiment) r²SCAN puts the solute on the observed side of the core, as its size alone would, and in GaN it picks the dislocation that gathers more Al, but not the one that gathers more Mg. Binding energies in other hosts, and the charge levels, are unchecked. In 15 repeats, a cell with 1.8 times the atoms changed r²SCAN's binding by 0.025 eV (3%) on average, and by up to 0.08 eV (20%) for a charged dopant in GaAs. In 5, a longer line changed it by 0.016 eV (1%) on average. In 29 random cases, two searches from different seeds, one twice as wide and neither with exchanges of atoms, gave main values within 0.05 eV in 25. For a vacancy and an interstitial in SiC they differed by 0.6 and 0.7 eV (19 and 66%). In 6 cases the energy at some charge differed by over 0.1 eV, so the other charges and the levels are less sure. On 67 bindings in 14 semiconductors, r²SCAN in VASP differed by 0.024 eV (2%) on average, and at most by 0.18 eV (43%), for Cu in InP. That leaves out five in which VASP ended in another spin state, and those in which it gave no value. In 58 tests of r²SCAN, PBEsol and RPBE on small cells, these settings gave forces within 0.5% of those at 600 eV with the default cores.", "doubts": ["A charged defect's binding here includes the electrostatic potential of a charged line, which depends on the distance to the other core, and in a real crystal on its screening."], "charge": {"at_the_core": -1, "in_the_perfect_crystal": -1}, "binding_energy_eV": {"r²SCAN": 1.65, "HSE06": 1.68, "dielectric-dependent r²SCAN hybrid": 1.69}, "agreement": "All find attraction. They span 0.04 eV, or 2% of their mean size.", "by_charge": {"+3": {"r²SCAN at the core": "not calculated", "r²SCAN in the perfect crystal": "4 Ga at 2.65–2.84 Å, 1.0 μB, and metastable, as freeing carriers to a band gains 0.27 eV"}, "+2": {"r²SCAN at the core": "2 P + 3 Ga at 2.54–3.05 Å, 0.0 μB, but not stable while the clean core is neutral, so the core itself may hold these carriers", "r²SCAN in the perfect crystal": "4 Ga at 2.54–2.88 Å, 0.0 μB, and metastable, as freeing carriers to a band gains 0.14 eV"}, "+1": {"r²SCAN at the core": "2 P + 3 Ga at 2.56–3.04 Å, 1.0 μB", "r²SCAN in the perfect crystal": "4 Ga at 2.64 Å, 3.0 μB", "binding_eV": {"r²SCAN": 1.49, "HSE06": 1.52}}, "0": {"r²SCAN at the core": "3 P + 1 Ga at 2.48–2.79 Å, 0.0 μB", "r²SCAN in the perfect crystal": "3 P + 1 Ga at 2.47–2.80 Å, 0.0 μB", "binding_eV": {"r²SCAN": 1.69, "HSE06": 1.74}}, "−1": {"r²SCAN at the core": "3 P + 1 Ga at 2.51–2.63 Å, 1.0 μB", "r²SCAN in the perfect crystal": "3 P + 1 Ga at 2.51–2.61 Å, 1.0 μB", "binding_eV": {"r²SCAN": 1.65, "HSE06": 1.68}}, "−2": {"r²SCAN at the core": "1 Ga + 3 P at 2.52–2.61 Å, 0.0 μB, but not stable while the clean core is neutral, so the core itself may hold these carriers", "r²SCAN in the perfect crystal": "1 Ga + 3 P at 2.48–2.54 Å, 0.0 μB"}, "−3": {"r²SCAN at the core": "1 Ga + 3 P at 2.52–2.61 Å, 1.0 μB, but not stable while the clean core is neutral, so the core itself may hold these carriers", "r²SCAN in the perfect crystal": "not calculated"}}, "charge_levels": {"about": "Transitions between the charges that count, in eV above the perfect crystal's valence edge, so with no shallow, hydrogen-like ones. HSE06 has only the charges that r²SCAN makes stable, or nearly so, in or near its gap, at the core or in the crystal. The core's are given only within the window in which the clean core stays neutral, as judged by the clean array's bands and by opening a bond to trap two carriers.", "r²SCAN": {"crystal's_gap": 1.85, "in_the_perfect_crystal": {"+1/0": 0.39, "0/−1": 0.57, "−1/−2": 1.13}, "window": [0.29, 1.0], "at_the_core": {"0/−1": 0.61}, "binding_eV_with_the_Fermi_level_at_the_window's_ends": [1.59, 1.65]}, "HSE06": {"crystal's_gap": 2.23, "in_the_perfect_crystal": {"+2/+1": 0.09, "+1/0": 0.65, "0/−1": 0.85, "−1/−2": 1.41}, "window": [0.36, 1.34], "at_the_core": {"+1/0": 0.44, "0/−1": 0.91}, "binding_eV_with_the_Fermi_level_at_the_window's_ends": [1.52, 1.68]}}, "structures_in_r²SCAN": {"about": "Of the main states. Atoms are given in Å from the guest, with z along the line, and at the core y normal to {111}. The crystal's nearest neighbours are 2.36 Å apart. A Löwdin charge depends on its basis, and suits only a comparison of the two places.", "clean_core": {"period_ang": 7.71, "in_7.71_ang_of_line": {"rings_of_3_4_5_or_7_atoms": {"5": 3}, "atoms_without_their_four_usual_neighbours": {"P bonded to 3 Ga and 1 P": 2}}, "shortest_and_longest_bonds_ang": {"Ga–P": [2.31, 2.46], "P–P": [2.26, 2.26]}, "least_and_greatest_bond_angle_deg": [90, 126]}, "at_the_core": {"ang_from_the_core's_middle": 2.1, "side": "level with its middle", "clean_site's_Voronoi_volume_percent_over_the_crystal's": 1.3, "clean_site's_neighbours": {"Ga": 3, "P": 1}, "electron's_potential_energy_at_the_clean_site_over_the_far_atoms'_eV": -0.72, "nearest_atoms": "3 P + 1 Ga at 2.51–2.63 Å", "ang_off_its_site": 2.44, "host_atoms_that_moved_over_0.3_bonds": 1, "Lowdin_charge_e": 0.31, "moment_added_to_the_cell_muB": 1.0, "guest's_Hirshfeld_moment_muB": 0.2, "charge_correction_eV": 0.06, "shape": "The guest has left its site and is bonded to P, as when it changes places with a neighbour. The clean site is the one that it has left.", "atoms": ["In 0.00 0.00 0.00", "P -1.24 -0.84 2.02", "P 0.23 2.50 0.43", "P -1.34 -0.84 -2.03", "Ga 2.03 -1.04 -1.32", "Ga -0.94 3.19 -1.54", "Ga 1.80 -3.26 -0.44", "Ga -0.16 0.01 -3.87", "Ga -1.39 -3.20 1.79", "Ga -3.48 0.04 -1.85", "Ga -3.41 0.04 2.02", "Ga -0.23 0.04 3.97", "P -0.38 -4.04 -0.19", "Ga -1.42 -3.20 -2.10", "Ga 4.00 0.11 -0.79", "Ga -0.95 3.22 2.33", "Ga 2.52 3.14 0.71", "P 0.19 2.35 -3.45"]}, "in_the_perfect_crystal": {"nearest_atoms": "3 P + 1 Ga at 2.51–2.61 Å", "ang_off_its_site": 2.36, "host_atoms_that_moved_over_0.3_bonds": 1, "Lowdin_charge_e": 0.33, "moment_added_to_the_cell_muB": 1.0, "guest's_Hirshfeld_moment_muB": 0.23, "charge_correction_eV": 0.07, "shape": "The guest has left its site and is bonded to P, as when it changes places with a neighbour.", "atoms": ["In 0.00 0.00 0.00", "P 1.19 -0.83 2.04", "P 1.18 -0.82 -2.06", "P -2.38 -0.82 -0.01", "Ga -0.01 2.61 -0.02", "Ga -1.16 3.10 1.96", "Ga 2.29 3.10 -0.02", "Ga -1.15 3.13 -1.99", "Ga 1.13 -3.17 1.94", "Ga 0.00 0.01 3.89", "Ga -2.26 -3.16 -0.01", "Ga 1.13 -3.16 -1.96", "Ga 3.38 0.01 1.94", "Ga -3.39 0.01 1.94", "Ga 0.00 0.02 -3.91", "Ga 3.38 0.01 -1.97", "Ga -3.39 0.02 -1.97"]}}, "run_times": ["r²SCAN relaxation of the host alone in the dipole's cell, with a search for lower electronic states, in our DFT code (576 atoms): 46 s on one H200.", "a search of a defect's sites and shapes, with the learned potential PET-MAD, 2 runs (576 atoms): 190 to 276 s each on 16 vCPUs (Intel Xeon).", "r²SCAN relaxation of the defect in the dipole's cell, with a search for lower electronic states, in our DFT code, 30 runs (576 atoms): 43 to 194 s each on one H100.", "relaxations with a learned potential, and not DFT, 12 runs (576 atoms): 3 to 9 s each on one shared H100.", "r²SCAN relaxation of the host after the guest has left, in the dipole's cell, with a search for lower electronic states, in our DFT code, 4 runs (576 atoms): 43 to 45 s each on one H100.", "HSE06 single point of the defect in the dipole's cell, with a search for lower electronic states, in our DFT code, 6 runs (576 atoms): 88 to 102 s each on one H100.", "HSE06 single point of the host alone in the dipole's cell, with a search for lower electronic states, in our DFT code (576 atoms): 86 s on one H100.", "r²SCAN relaxation of carriers that the clean core traps, in the dipole's cell, with a search for lower electronic states, in our DFT code, 2 runs (576 atoms): 45 to 58 s each on one H200.", "HSE06 single point of carriers that the clean core traps, in the dipole's cell, with a search for lower electronic states, in our DFT code (576 atoms): 82 s on one H200.", "dielectric-dependent r²SCAN hybrid single point of the defect in the dipole's cell, with a search for lower electronic states, in our DFT code (576 atoms): 120 s on one H100.", "dielectric-dependent r²SCAN hybrid single point of the host alone in the dipole's cell, with a search for lower electronic states, in our DFT code (576 atoms): 116 s on one H200.", "r²SCAN relaxation of the host alone in the perfect supercell, with a search for lower electronic states, in our DFT code (576 atoms): 35 s on one H200.", "r²SCAN relaxation of the defect in the perfect supercell, with a search for lower electronic states, in our DFT code, 19 runs (576 atoms): 42 to 548 s each on one H100.", "HSE06 single point of the defect in the perfect supercell, with a search for lower electronic states, in our DFT code, 6 runs (576 atoms): 90 to 145 s each on one H100.", "HSE06 single point of the host alone in the perfect supercell, with a search for lower electronic states, in our DFT code (576 atoms): 79 s on one H200.", "dielectric-dependent r²SCAN hybrid single point of the defect in the perfect supercell, with a search for lower electronic states, in our DFT code (576 atoms): 119 s on one H100.", "dielectric-dependent r²SCAN hybrid single point of the host alone in the perfect supercell, with a search for lower electronic states, in our DFT code (576 atoms): 112 s on one H200."]}